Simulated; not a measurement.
{"formula": "CsGd2Ag3Te5", "space_group": "Cmcm", "property": "a calculation that gave no result", "of": {"calculation": "magnetocrystalline anisotropy", "settings": {"functional": "r2SCAN", "self-consistent": true}}, "method": {"name": "magnetocrystalline anisotropy, for the crystal as relaxed in r²SCAN+rVV10", "program": "dft"}, "notes": ["The remaining notes are on the crystal's structure and ground state.", "The gap in r²SCAN+rVV10 is typically 20 to 30% too narrow, by our tests.", "With spin–orbit coupling a gap in r²SCAN+rVV10 is usually too narrow, so it needn't be nearer the real one than the gap without.", "r²SCAN+rVV10 can choose the wrong magnetic order, or give one to a crystal that really has none."], "caution": "The crystal's structure or ground state is in some doubt; see the notes after the results.", "structure": {"cell": {"a": 4.556, "b": 16.175, "c": 18.611}, "sites": [["Cs", "4c", 0, 0.0573, 0.25], ["Ag", "4c", 0, 0.3407, 0.25], ["Ag", "8f", 0, 0.4169, 0.5317], ["Gd", "8f", 0, 0.1922, 0.594], ["Te", "4c", 0, 0.7442, 0.25], ["Te", "8f", 0, 0.1749, 0.0719], ["Te", "8f", 0, 0.4372, 0.1197]], "relaxed_in": "r²SCAN+rVV10", "starting_structure": "a measured one from the Crystallography Open Database"}, "ground_state": {"method": "r²SCAN+rVV10", "program": "dft", "energy_above_hull_meV_per_atom": 0, "magnetic_order": "antiferromagnetic"}, "notes_on_the_results": {"notes": ["The anisotropy is not settled, since the spins' response to spin–orbit coupling comes out unstable. An unstable response may be the method's fault, or the calculated collinear order may be no minimum.", "The remaining notes are on the crystal's structure and ground state.", "The ground state's band edges weren't searched for again with spin–orbit coupling, so its gap with that may be too wide."]}, "run_times": {"this_calculation": ["r²SCAN single point with force-theorem magnetic anisotropy, stopped by an error, 2 runs (44 atoms, 10 k-points, spin-polarised): 8.5 to 10 min each on 16 vCPUs (AMD EPYC).", "r²SCAN single point with force-theorem magnetic anisotropy, stopped by an error (44 atoms, 10 k-points, spin-polarised): 8.8 min on 32 vCPUs (AMD EPYC).", "Together these used 9.7 vCPU-hours."]}}